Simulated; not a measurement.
{"formula": "Y5Sn2Ge2", "space_group": "Cmce", "property": "electric field gradients and quadrupole couplings", "method": {"name": "r²SCAN", "program": "dft", "known_error": "In our tests on 74 crystals, 83 quadrupole couplings of various elements lay typically 10% from the measured ones, and within 25% four times in five, though small ones can be far off."}, "notes": ["The gradients are for atoms at rest. Vzz is the tensor's principal value of largest size. A coupling is the size of eQVzz/h, for the isotope's tabulated quadrupole moment Q (Stone, IAEA, INDC(NDS)-0833, 2021). A site's number counts its element's sites in the structure's order.", "Spin–orbit coupling is left out, which can move the gradients at and beside Sn. In our tests it moved some heavy elements' by next to nothing, and Bi's in Bi₂Se₃ by over half."], "caution": "Some of these results are doubtful; see the notes after them.", "values": {"sites": {"Y1": {"Vzz_1e21_V_per_m2": 1.07, "asymmetry": 0.71}, "Y2": {"Vzz_1e21_V_per_m2": 4.57, "asymmetry": 0.83}, "Sn": {"Vzz_1e21_V_per_m2": 13.7, "asymmetry": 0.42}, "Ge": {"Vzz_1e21_V_per_m2": 6.76, "asymmetry": 0.15, "Vzz_axis": "towards a neighbouring Ge", "isotope": "73Ge", "quadrupole_coupling_size_MHz": 32.0, "highest_NQR_line_MHz": 5.33}}}, "structure": {"cell": {"a": 15.24, "b": 7.955, "c": 7.914}, "sites": [["Y", "4a", 0, 0, 0], ["Y", "16g", 0.1291, 0.1671, 0.3342], ["Sn", "8d", 0.208, 0, 0], ["Ge", "8f", 0, 0.138, 0.638]], "relaxed_in": "r²SCAN", "starting_structure": "a calculated one from the Alexandria database"}, "ground_state": {"method": "r²SCAN", "program": "dft", "energy_above_hull_meV_per_atom": 18, "magnetic_order": "none"}, "notes_on_the_results": {"notes": ["Among the atoms of Ge, Vzz lies along 2 different directions.", "By Löwdin's projections, Ge's p orbital along the axis of Vzz holds 0.98 electrons, and the two across it 1.15 each on average. These counts move charge from anions to cations, so they compare only between sites with like neighbours, and to about 0.03 electron. In our tests an imbalance of under 0.2 electron followed the gradient poorly.", "At Y1, Y2 and Sn, a coarser mesh of k-points may change the gradient by up to a quarter, or by 0.04 × 10²¹ V/m² where it is small.", "Where the asymmetry is near 1, Vzz's sign and axis say little."]}, "run_times": {"this_property": ["r²SCAN single point with electric field gradients, 2 runs (18 atoms): 17 s (200 k-points) and 28 s (448 k-points) on 16 vCPUs (AMD EPYC).", "r²SCAN single point (18 atoms, 200 k-points): 22 s on 16 vCPUs (AMD EPYC).", "Together these used 18 vCPU-minutes."]}}